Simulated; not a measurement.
{"formula": "CrRh6Ir2", "space_group": "C2/m", "property": "plasma frequency and Fermi velocity", "method": {"name": "r²SCAN", "program": "The DFT code and BoltzTraP2 26.3.1", "known_error": "In our tests on 28 metals, its plasma frequencies missed the measured ones by 13% in the median and were mostly too high, most of all in the magnets Fe and FeSn, at 1.7 and 2.6 times the measured."}, "notes": ["BoltzTraP2 interpolated the bands from 13376 irreducible k-points. The sums over the Fermi surface are at 300 K, without spin–orbit coupling. The plasma frequency is Drude's, unscreened. All electrons are taken to have one mean free path λ, which isn't calculated. Correlations that make electrons heavier are left out.", "These are the figures of the magnetic order that is given, and can change much with that order.", "The remaining notes are on the crystal's structure and ground state.", "r²SCAN puts the magnetic metals Cr, Fe and Co too low in energy beside many of their compounds, so one that has been made can seem unstable, most of all where that element is among its competing phases.", "r²SCAN can give a metal moments that are too large, or that the real one lacks, and can choose the wrong order."], "caution": "Some of these results are doubtful; see the notes after them.", "values": {"plasma_frequency_eV": 4.12, "rms_fermi_velocity_1e5_m_per_s": 2.87, "resistivity_times_mean_free_path_1e-16_ohm_m2": 9.12, "lowest_plasma_frequency_eV": 3.85, "highest_plasma_frequency_eV": 4.38, "resistivity_times_mean_free_path_along_best_axis_1e-16_ohm_m2": 8.19, "resistivity_times_mean_free_path_along_worst_axis_1e-16_ohm_m2": 10.4}, "structure": {"cell": {"a": 8.503, "b": 3.799, "c": 8.063, "beta": 108.46}, "sites": [["Cr", "2a", 0, 0, 0], ["Rh", "4i", 0.0007, 0, 0.6737], ["Rh", "4i", 0.3333, 0, 0.1076], ["Rh", "4i", 0.3345, 0, 0.4469], ["Ir", "4i", 0.3337, 0, 0.778]], "relaxed_in": "r²SCAN", "starting_structure": "a calculated one from the Alexandria database"}, "ground_state": {"method": "r²SCAN", "program": "dft", "energy_above_hull_meV_per_atom": 24, "magnetic_order": "antiferromagnetic"}, "notes_on_the_results": {"notes": ["The plasma frequency is 4.38 eV along b, 4.12 normal to the bc plane and 3.85 along c, with a root mean square of 4.12. On their own k-mesh, these sums have 1.08 states per eV and atom at the Fermi level.", "The resistivity times λ is 8.19 × 10⁻¹⁶ Ω m² along b, 9.05 at 9° from a and 10.4 at 9° from the normal to the ab plane, with a harmonic mean of 9.12.", "These figures aren't quite converged: between the two densest k-meshes that were used, the lowest, the middle and the highest plasma frequency differ by 0.12, 0.11 and 0.17 eV, and their root mean square by 3%."]}, "run_times": {"this_property": ["r²SCAN single point with band energies, 82 runs (18 atoms, 384 k-points, spin-polarised): from 58 s (bands at 160 k-points) to 5.2 min (bands at 298 k-points) on 16 vCPUs, summing to 3.2 h.", "BoltzTraP2, band interpolation and Boltzmann transport, 4 runs (18 atoms): from 6 s (32 bands, 88 irreducible k-points) to 18 s (36 bands, 1,647 irreducible k-points) on 4 vCPUs (Intel Xeon), summing to 39 s.", "BoltzTraP2, band interpolation and Boltzmann transport, 2 runs (18 atoms, 36 bands): 54 s (4,663 irreducible k-points) and 7.7 min (13,376 irreducible k-points) on 32 vCPUs (AMD EPYC).", "Together these used 55 vCPU-hours."]}}